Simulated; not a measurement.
{"formula": "KPb2InCl6", "space_group": "R3", "property": "band gap", "method": {"name": "HSE06, without phonons or spin–orbit coupling, but for the values that name the coupling", "program": "dft", "known_error": "In our tests on 56 compounds of Tl, Pb or Bi, HSE06 without spin–orbit coupling missed the measured gap by 0.5 eV on average, and was usually too wide."}, "notes": ["The change that spin–orbit coupling makes to the gap is from HSE06 made self-consistent with it.", "If this is a halide perovskite, its gap with the coupling is far too narrow: in our tests by 0.5 eV with germanium, and in static cubic cells by 1.1 to 2.1 with tin and 1.5 with lead.", "Coordinates of k are in the reciprocal axes of the conventional cell."], "caution": "The crystal's structure or ground state is in some doubt; see the notes after the results.", "values": {"band_gap_eV": 3.63, "gap_type": "direct", "valence_top_at": "zone-boundary point k = (0, 0, 1.5)", "conduction_bottom_at": "zone-boundary point k = (0, 0, 1.5)", "least_direct_gap_eV": 3.63, "band_gap_with_spin_orbit_eV": 2.91, "gap_type_with_spin_orbit": "indirect", "least_direct_gap_with_spin_orbit_eV": 3.18}, "structure": {"cell": {"a": 7.925, "c": 16.891}, "sites": [["K", "3a", 0, 0, 0], ["Pb", "3a", 0, 0, 0.244], ["Pb", "3a", 0, 0, 0.7349], ["In", "3a", 0, 0, 0.493], ["Cl", "9b", 0.0743, 0.395, 0.2913], ["Cl", "9b", 0.0875, 0.7138, 0.8058]], "relaxed_in": "r²SCAN+rVV10", "starting_structure": "a calculated one from the Alexandria database"}, "ground_state": {"method": "r²SCAN+rVV10", "program": "dft", "energy_above_hull_meV_per_atom": 65, "band_gap_eV": 3.11, "band_gap_with_spin_orbit_eV": 2.42, "magnetic_order": "none"}, "notes_on_the_results": {"notes": ["The remaining notes are on the crystal's structure and ground state.", "The crystal's relaxation moved far from the starting structure."]}, "run_times": {"this_property": ["HSE06 single point with band energies, 2 runs (10 atoms): 23 s (3×3×3 k-mesh, bands at 4 k-points) and 25 s (16 k-points, bands at 2 k-points) on 16 vCPUs.", "HSE06+SOC single point with band energies (10 atoms, 16 k-points, bands at 2 k-points): 2.7 min on 16 vCPUs (Intel Xeon).", "Together these used 56 vCPU-minutes."]}}